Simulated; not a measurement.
{"formula": "Fe2MnSi", "space_group": "Fm-3m", "property": "core-level shift in X-ray photoemission", "of": {"line": "Mn 2p", "reference": "ferromagnetic MnP, in space group 62"}, "method": {"name": "r²SCAN without spin–orbit coupling, with a core electron lifted to the Fermi level on one atom in a supercell of 32 atoms, and the valence electrons relaxed (ΔSCF). Our own script subtracts the reference crystal's result", "program": "VASP 6.6.1", "known_error": "Our only tests on magnets were ten lines of Fe, Co, Ni, NiO, Co₃Sn₂S₂, CuBi₂O₄ and VN (to which r²SCAN gives moments), of which divalent Cu's lay 1.5 eV below the measured one, and the others from 0.7 below to 0.4 above, while in ionic oxides without moments most lines were about 1 eV too high."}, "notes": ["A positive shift is a higher binding energy than the reference's. The initial-state part is from the level's depth in the ground state, and the screening part is positive where the hole is screened less well than in the reference. Satellites, vibrations and surfaces are left out.", "The level's depth is from the crystal's own cell, and the screening part from two runs of the supercell with the same settings, with the hole and without. There the hole's atom is a species of its own, and the others may have softer PAW files.", "The reference was calculated at its measured structure.", "The remaining notes are on the crystal's structure and ground state.", "A real form can lie above another if it is made at high pressure or temperature. DFT can also misrank two forms, as r²SCAN puts rutile above anatase, and hcp Co above bcc.", "r²SCAN puts the magnetic metals Cr, Fe and Co too low in energy beside many of their compounds, so one that has been made can seem unstable, most of all where that element is among its competing phases.", "r²SCAN can give a metal moments that are too large, or that the real one lacks, and can choose the wrong order."], "caution": "The crystal's structure or ground state is in some doubt; see the notes after the results.", "structure": {"cell": {"a": 5.57}, "sites": [["Fe", "8c", 0.25, 0.25, 0.25], ["Mn", "4a", 0, 0, 0], ["Si", "4b", 0.5, 0.5, 0.5]], "relaxed_in": "r²SCAN", "starting_structure": "a calculated one from the Materials Project"}, "values": {"binding_energy_from_the_fermi_level_eV": 638.49, "binding_energy_shift_eV": -0.21, "initial_state_part_eV": -0.59, "screening_part_eV": 0.38, "counted_from": "the Fermi level", "reference_counted_from": "the Fermi level"}, "ground_state": {"method": "r²SCAN", "program": "our DFT code", "energy_above_hull_meV_per_atom": 85, "magnetic_order": "antiferromagnetic"}, "notes_on_the_results": {"notes": ["The spins were started in the crystal's antiferromagnetic order. The calculated moment on Mn, if it is real, would split the line into a multiplet. That is left out, since the level is averaged over both spins, so a spectrum's tallest peak may lie elsewhere.", "In the reference, the hole changes its atom's moment from 1.9 to 0.3 μB, which is part of the screening there.", "The remaining notes are on the crystal's structure and ground state.", "Another structure of this formula, one built by analogy with a form of Fe₂CoSi, in space group F-43m, lies 6 meV per atom below the crystal.", "In its magnetic order, a distortion strains the crystal by up to 0.4% and shifts atoms by up to 0.03 Å, which is averaged out in the structure that is given."]}, "run_times": {"this_property": ["VASP, r²SCAN ground state with its core levels, 2 runs (8 atoms, spin-polarised): 4.5 min (896 k-points) and 5.3 min (1,323 k-points) on 16 vCPUs.", "VASP, r²SCAN ΔSCF core-level binding energy from a ground state and a core-hole run, 2 runs (32 atoms, 4×4×4 k-mesh, spin-polarised): 10 to 39 min each on 16 vCPUs.", "Together these used 16 vCPU-hours.", "Its runs, timed or not, include those on its reference."]}}